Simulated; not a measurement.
{"formula": "Ti3Te", "space_group": "P2_1/m", "property": "magnetic moments under pressure", "method": {"name": "r²SCAN, from cells of slightly less and more volume with the shape and atoms relaxed, at 0 K", "program": "dft", "known_error": "In our tests of r²SCAN on three strongly magnetic metals, the net moment's fall with pressure was within 12% of the measured one in two of them, but three times too small in YFe₂, and in 29 crystals whose d ln m/d ln V was 1 or more, another meta-GGA found no magnetic order in half, and typically differed by a factor of two in the rest."}, "notes": ["The values leave out spin–orbit coupling."], "caution": "The crystal's structure or ground state is in some doubt; see the notes after the results.", "values": {"log_moment_slope_with_log_volume": 6.18, "hydrostatic_bulk_modulus_GPa": 97.5}, "structure": {"cell": {"a": 6.202, "b": 3.605, "c": 7.113, "beta": 109.85}, "sites": [["Ti", "2e", 0.0632, 0.25, 0.3805], ["Ti", "2e", 0.2975, 0.25, 0.8815], ["Ti", "2e", 0.6024, 0.25, 0.3852], ["Te", "2e", 0.7411, 0.25, 0.825]], "relaxed_in": "r²SCAN", "starting_structure": "a calculated one from the Alexandria database"}, "ground_state": {"method": "r²SCAN", "program": "dft", "energy_above_hull_meV_per_atom": 67, "magnetic_order": "antiferromagnetic"}, "notes_on_the_results": {"notes": ["With 2% less and more volume (steps of 0.02 in ln V), and the shape and atoms relaxed, in the same magnetic order, the pressure changes by +2.05 and −1.85 GPa, which is a bulk modulus of 97.5 GPa. Each 1% of volume changes a by 0.36%, b by 0.29% and c by 0.33%, and the angles too.", "The integral of the spin density's size, which is 0.36 μB per atom, changes by −12.05% when squeezed and by +12.66% when stretched, so d ln m/d ln V is 6.18.", "The remaining notes are on the crystal's structure and ground state.", "Another structure of this formula, one built by analogy with a form of Zr₃Te, in space group I-4, lies 43 meV per atom below the crystal.", "Only some starts reach its moments, and DFT often gives such a metal moments that the real one lacks, so this one's may not be real."]}, "run_times": {"this_property": ["r²SCAN relaxation in a fixed cell, 9 runs (8 atoms, 588 k-points, spin-polarised): from 38 s (1 step) to 1.8 min (5 steps) on 16 vCPUs (AMD EPYC), summing to 10 min."]}}